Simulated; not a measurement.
{"formula": "CoFe2O4", "space_group": "Imma", "property": "the elastic constants, and the bulk, shear and Young's moduli", "method": {"name": "small strains, starting from the crystal as relaxed in LAK", "program": "VASP 6.6.1", "run_in": "LAK", "as_run": ["VASP strained the relaxed crystal, in LAK."], "in_general": "The cell is strained slightly along each independent direction, its atoms are relaxed, and the elastic constants are read from the stresses, in the ground state's own method and magnetic order. The moduli are Hill's means for a dense polycrystal at 0 K. They say how a perfect crystal gives at first, and nothing of when it yields or breaks. Our DFT code, VASP or ABINIT gives the forces and stresses, and our own scripts fit the constants to them. Outside our DFT code they also relax the atoms, and they correct VASP's stress for its cutoff.", "caveats": ["The real crystal is a cubic spinel that is mostly inverse, with Co and Fe mixed on the octahedral sites. This is an ordered model of the wholly inverse one, in Imma, whose a and b axes lie at 45° to the cube's."]}, "notes": ["VASP strained the relaxed crystal, in LAK."], "caution": "Some of these results are doubtful; see the notes after them.", "structure": {"cell": {"a": 5.963, "b": 5.935, "c": 8.474}, "sites": [["Co", "4a", 0, 0, 0], ["Fe", "4c", 0.25, 0.25, 0.25], ["Fe", "4e", 0, 0.25, 0.6208], ["O", "8h", 0, 0.0145, 0.2509], ["O", "8i", 0.2425, 0.25, 0.0099]], "relaxed_in": "LAK", "starting_structure": "a guess, made by putting its elements into the structure of NiFe2O4 from the Materials Project"}, "values": {"bulk_modulus_in_GPa": null, "shear_modulus_in_GPa": null, "Young's_modulus_in_GPa": null}, "notes_on_the_results": {"notes": ["Stiffness: no reliable result. A strained cell lies 0.6 meV per atom lower than it would if its stress were linear in the strain, so the stresses give no reliable elastic constants. That can happen where a strain lets an open shell's orbitals or spins settle into another state, or where the crystal is near an instability.", "A linear fit to the stresses all the same gives, in GPa, C₁₁ = 310, C₁₂ = 112, C₁₃ = 149, C₂₂ = 297, C₂₃ = 146, C₃₃ = 254, C₄₄ = 79.9, C₅₅ = 98.3, C₆₆ = 57.0 (atoms relaxed under strains of about 1%, x along a and y in the plane of a and b). Hill's mean of those gives a bulk modulus of 186 GPa and a shear modulus of 75.0 GPa. These numbers may be far off, and don't count as results."]}, "run_times": {"this_calculation": ["The learned potential PET-OMat, finite-difference Hessian to precondition DFT's relaxation, 7 runs (14 atoms): 9 s each on 4 vCPUs (Intel Xeon), summing to 63 s.", "VASP, LAK relaxation in a fixed cell for the elastic constants, 7 runs (14 atoms, 10×10×10 k-mesh, spin-polarised): from 37 min (2 steps) to 2.7 h (5 steps) on 32 vCPUs, summing to 13 h.", "Together these used 401 vCPU-hours."]}}